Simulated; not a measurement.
{"formula": "Ti2GeC", "space_group": "P6_3/mmc", "property": "electric field gradients and quadrupole couplings", "method": {"name": "r²SCAN", "program": "dft", "known_error": "In our tests on 74 crystals, 83 quadrupole couplings of various elements lay typically 10% from the measured ones, and within 25% four times in five, though small ones can be far off."}, "notes": ["The gradients are for atoms at rest. Vzz is the tensor's principal value of largest size. A coupling is the size of eQVzz/h, for the isotope's tabulated quadrupole moment Q (Stone, IAEA, INDC(NDS)-0833, 2021)."], "caution": "Some of these results are doubtful; see the notes after them.", "structure": {"cell": {"a": 3.086, "c": 12.896}, "sites": [["Ti", "4f", "1/3", "2/3", 0.5893], ["Ge", "2c", "1/3", "2/3", 0.25], ["C", "2a", 0, 0, 0]], "relaxed_in": "r²SCAN", "starting_structure": "a calculated one from the Materials Project"}, "values": {"sites": {"Ti": {"Vzz_1e21_V_per_m2": 1.17, "asymmetry": 0.0, "Vzz_axis": "along c", "isotope": "49Ti", "quadrupole_coupling_size_MHz": 6.97, "highest_NQR_line_MHz": 1.49}, "Ge": {"Vzz_1e21_V_per_m2": -21.5, "asymmetry": 0.0, "isotope": "73Ge", "quadrupole_coupling_size_MHz": 102, "highest_NQR_line_MHz": 17.0}, "C": {"Vzz_1e21_V_per_m2": 0.15, "asymmetry": 0.0}}}, "ground_state": {"method": "r²SCAN", "program": "dft", "energy_above_hull_meV_per_atom": 0, "magnetic_order": "none"}, "notes_on_the_results": {"notes": ["At Ge and C, a coarser mesh of k-points may change the gradient by up to a quarter, or by 0.04 × 10²¹ V/m² where it is small."]}, "run_times": {"this_property": ["r²SCAN single point with electric field gradients (8 atoms, 4,732 k-points): 8 s on 16 vCPUs (Intel Xeon).", "r²SCAN single point with electric field gradients (8 atoms, 2,205 k-points): 8 s on 4 vCPUs (AMD EPYC).", "Together these used 2.7 vCPU-minutes."]}}